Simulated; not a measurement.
{"formula": "NbFe4Ir", "space_group": "F-43m", "property": "relaxed structure and formation energy", "method": {"name": "r²SCAN", "program": "dft", "known_error": "On magnetic metals in our tests, it missed measured formation enthalpies by 0.08 eV per atom and volumes by 2% on average. Its competing phases and elements may have used any of our builds. Put on one zero, their energies agreed within 0.13 meV per atom in nine of ten, but about one magnetic run in fifty ended in another state."}, "notes": ["A learned potential took the relaxation's first steps, and DFT finished it. No distortion of lower symmetry was looked for, except any that an order of spins or orbitals brings, so the crystal may be unstable against one.", "The values with spin–orbit coupling rest on a further run, with no atom moved and the spins started along c. All the others leave it out.", "The hull is built from a list of measured and predicted phases of these elements, in the same method. Most of those were relaxed by a learned potential and then loosely by DFT, which in a few left the potential's cell as it was.", "In our tests the cohesive energies of 22 transition metals missed by 0.4 eV per atom on average, and a compound carries its elements' errors in proportion.", "The states at the Fermi level are averaged over about 0.1 eV.", "The formation energy is relative to bcc Nb, ferromagnetic bcc Fe and fcc Ir.", "Our list of phases has no other structure of this formula, so none was compared.", "r²SCAN puts the magnetic metals Cr, Fe and Co too low in energy beside many of their compounds, so one that has been made can seem unstable, most of all where that element is among its competing phases. In our tests, the formation energies of CoSb, Co₂P, Zr₂Co, HfCo₂, FeGe, FeSi and Cr₃Si lay about 0.1 to 0.2 eV per atom above measured ones, but those of Pt's alloys with Cr or Fe (CrPt₃, FePt, FePt₃ and Fe₃Pt) lay about as far below.", "r²SCAN can give a metal moments that are too large, or that the real one lacks, and can choose the wrong order."], "structure": {"cell": {"a": 6.784}, "sites": [["Nb", "4a", 0, 0, 0], ["Fe", "16e", 0.6248, 0.6248, 0.6248], ["Ir", "4c", 0.25, 0.25, 0.25]], "relaxed_in": "r²SCAN", "before_relaxation": {"source": "a calculated one from the Alexandria database", "space_group": "F-43m", "cell": {"a": 6.719}, "sites": [["Nb", "4a", 0, 0, 0], ["Fe", "16e", 0.625, 0.625, 0.625], ["Ir", "4c", 0.25, 0.25, 0.25]]}}, "values": {"formation_energy_eV_per_atom": -0.13, "energy_above_hull_meV_per_atom": 67, "cohesive_energy_eV_per_atom": 5.5, "band_gap_eV": 0.0, "states_at_fermi_level_per_eV_per_atom": 0.98, "unenhanced_sommerfeld_coefficient_mJ_per_K2_per_mol_of_atoms": 2.32, "density_g_per_cm3": 10.82, "volume_Å3_per_atom": 13.01, "magnetic_order": "ferrimagnetic", "kind_of_order_is_decided_in_this_method": true, "net_moment_μB_per_formula_unit": 9.99, "formation_energy_with_spin_orbit_eV_per_atom": -0.134, "band_gap_with_spin_orbit_eV": 0.0, "states_at_fermi_level_with_spin_orbit_per_eV_per_atom": 0.98, "dimensions_of_bonding": 3, "is_polar": false, "nearest_neighbours_Å": {"Fe–Fe": 2.39, "Fe–Ir": 2.81, "Nb–Fe": 2.81}, "neighbours": {"Nb": "12 Fe at 2.81 Å and 4 Ir at 2.94 Å", "Fe": "6 Fe (3 at 2.39 and 3 at 2.40 Å), 3 Ir at 2.81 Å and 3 Nb at 2.81 Å [icosahedron]", "Ir": "12 Fe at 2.81 Å and 4 Nb at 2.94 Å"}, "lowest_mixture_of_other_formulas": [{"formula": "Fe", "share_of_atoms": 0.667}, {"formula": "NbIr", "space_group": "Cmcm", "share_of_atoms": 0.333, "formation_energy_eV_per_atom": -0.59}], "energy_above_that_mixture_meV_per_atom": 67}, "run_times": {"relaxation_and_ground_state": ["The learned potential PET-OMat, first guess at the structure, which DFT may not use (6 atoms): 8 s on 4 vCPUs (Intel Xeon).", "r²SCAN single point (6 atoms, 5×5×5 k-mesh, spin-polarised): 13 s on 4 vCPUs (AMD EPYC).", "r²SCAN relaxation (6 atoms, 8×8×8 k-mesh, spin-polarised, 6 steps): 24 s on 4 vCPUs (AMD EPYC).", "r²SCAN relaxation, 2 runs (spin-polarised): 15 s (6 atoms, 8×8×8 k-mesh, 7 steps) and 24 s (12 atoms, 256 k-points, 8 steps) on 16 vCPUs (AMD EPYC).", "r²SCAN single point, 10 runs: from 7 s (6 atoms, 8×8×8 k-mesh, light settings) to 43 s (12 atoms, 256 k-points, spin-polarised, light settings) on 4 vCPUs (AMD EPYC), summing to 4.0 min.", "r²SCAN single point (12 atoms, 784 k-points, spin-polarised): 19 s on 16 vCPUs (AMD EPYC).", "r²SCAN single point with band energies (6 atoms, 11×11×11 k-mesh, bands at 108 k-points, spin-polarised): 35 s on 4 vCPUs (AMD EPYC).", "r²SCAN single point with density of states (6 atoms, 6×6×6 k-mesh, 12×12×12 k-mesh for the density of states, spin-polarised): 22 s on 4 vCPUs (AMD EPYC).", "r²SCAN+SOC single point with density of states (6 atoms, 6×6×6 k-mesh, 12×12×12 k-mesh for the density of states): 20 s on 16 vCPUs (AMD EPYC).", "Together these used 44 vCPU-minutes."]}}